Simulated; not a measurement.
{"formula": "La3RuBi", "space_group": "Pnma", "property": "Mössbauer parameters", "of": {"nucleus": "99Ru"}, "method": {"name": "r²SCAN+rVV10", "program": "dft", "known_error": "In our tests its isomer shifts missed 11 measured ones by 0.06 mm/s on average, of a range of 1.9."}, "notes": ["The parameters are for atoms at rest. Velocities are for the γ ray of 89.4 keV. The coupling is eQVzz, for the excited level's tabulated quadrupole moment Q of +231 mb (Stone, IAEA, INDC(NDS)-0833, 2021).", "The isomer shift is against Ru metal, from the density at the nucleus by a straight line that is fitted to the measured shifts of 11 sites. Four of those are complex ions, which we calculated in salts of our own choice. We haven't compared this nucleus's calculated couplings with measured ones.", "Spin–orbit coupling is left out, which can move the gradients at and beside Bi. In our tests it moved some heavy elements' by next to nothing, and Bi's in Bi₂Se₃ by over half."], "caution": "The crystal's structure or ground state is in some doubt; see the notes after the results.", "values": {"sites": {"Ru": {"isomer_shift_mm_per_s": 0.33, "quadrupole_coupling_mm_per_s": 0.85, "Vzz_1e21_V_per_m2": 11.0, "asymmetry": 0.67, "Vzz_axis": "towards a neighbouring La"}}}, "structure": {"cell": {"a": 8.581, "b": 4.623, "c": 15.554}, "sites": [["La", "4c", 0.0284, 0.25, 0.1047], ["La", "4c", 0.1472, 0.25, 0.5045], ["La", "4c", 0.2993, 0.25, 0.792], ["Ru", "4c", 0.1705, 0.25, 0.9332], ["Bi", "4c", 0.4143, 0.25, 0.1762]], "relaxed_in": "r²SCAN+rVV10", "starting_structure": "a guess, made by putting other elements into another crystal's structure, and relaxing or resizing it with learned potentials"}, "ground_state": {"method": "r²SCAN+rVV10", "program": "dft", "energy_above_hull_meV_per_atom": 0, "magnetic_order": "none"}, "notes_on_the_results": {"notes": ["By Löwdin's projections, Ru's d orbitals hold 7.50 electrons, and dxy + dx²−y² − (dxz + dyz)/2 − dz² is +0.11, with z along the axis of Vzz. These counts move charge from anions to cations, so they compare only between sites with like neighbours, and to about 0.03 electron. A positive imbalance makes Vzz more positive, but uneven p orbitals, which aren't counted, often outweigh it.", "The remaining notes are on the crystal's structure and ground state.", "Learned potentials relaxed some other structures of this formula and put them higher, and DFT didn't calculate them, so one may still be lower."]}, "run_times": {"this_property": ["r²SCAN+rVV10 single point with electric field gradients, 2 runs (20 atoms): 33 s (162 k-points) and 64 s (300 k-points) on 16 vCPUs.", "r²SCAN+rVV10 single point (20 atoms, 162 k-points): 48 s on 16 vCPUs (AMD EPYC).", "Together these used 39 vCPU-minutes."]}}